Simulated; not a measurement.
{"formula": "LaAg3Al2", "space_group": "Cmcm", "property": "orbital make-up of the electronic states", "method": {"name": "r²SCAN, with Löwdin's projections of the states", "program": "our DFT code", "known_error": "In our tests on 61 crystals, our DFT code and VASP agreed within 0.05 eV on a centre and 1 point on a share nine times in ten, but another choice of orbitals often changes a share by 10 to 60% of itself, and typically moves a centre by 0.1 eV, or by 0.3 for an early metal's d and 0.7 for a metal's p."}, "notes": ["Our DFT code projects the states on free atoms' orbitals, made orthogonal by Löwdin's method, and our own script averages over energy, so counts and shares are approximate.", "A shell's centre is the mean energy of the middle 80% of its filled states, over all its element's atoms, and its marks are the means around their 10% and 90% points. Its count includes its share of the bonds, so a formally empty shell has one too.", "Energies are from the Fermi level, and states are counted down to −12 eV, or −17 for La 5d and Al 3p. A shell may have gaps between its marks, so its centre is a mean and needn't be a level. Weight in a distant band can pull a mark far out, and the centre too.", "Densities of states are of both spins, and are converged to about 5%, except beside narrow peaks and in dips. Those at the Fermi level are averaged over about 0.1 eV, so beside a steep edge they take in its tail.", "The rest of the states lies in shells that aren't named, such as most elements' outer s, or in no orbital, as between the atoms. Most metals' empty p shells aren't projected on, so their neighbours' counts and shares take in part of that weight.", "The d shell of La is wide enough to take in part of the neighbours' states, so its weight in the filled states and at the Fermi level can be too high.", "The f shell of La is empty in the free atom, so its count is mixed in from other states, and its weight in the filled states and at the Fermi level depends much on the projection."], "structure": {"cell": {"a": 10.427, "b": 8.737, "c": 5.453}, "sites": [["La", "4c", 0, 0.1844, 0.25], ["Ag", "4c", 0, 0.5565, 0.25], ["Ag", "8g", 0.1854, 0.7801, 0.25], ["Al", "8e", 0.2853, 0, 0]], "relaxed_in": "r²SCAN", "starting_structure": "a calculated one from the Alexandria database"}, "values": {"filled_shells": {"La 5d": {"electrons_per_atom": 2.1, "centre_eV": -2.01, "lower_mark_eV": -6.0, "upper_mark_eV": -0.2}, "La 4f": {"electrons_per_atom": 0.1, "centre_eV": -1.72, "lower_mark_eV": -5.6, "upper_mark_eV": -0.2}, "Ag 4d": {"electrons_per_atom": 9.7, "centre_eV": -5.47, "lower_mark_eV": -6.5, "upper_mark_eV": -4.4}, "Al 3p": {"electrons_per_atom": 2.6, "centre_eV": -3.05, "lower_mark_eV": -6.8, "upper_mark_eV": -0.5}}, "states_at_the_fermi_level_per_eV_per_atom": 0.43, "mean_states_per_eV_per_atom_in_ranges_from_the_fermi_level": {"−1.5 to 0 eV": 0.44, "−0.3 to 0 eV": 0.48, "0 to 0.3 eV": 0.43, "0 to 1.5 eV": 0.5}, "shares_at_the_fermi_level_percent": {"La 5d": 38, "Al 3p": 30, "Ag 4d": 7, "La 4f": 4, "the rest": 21}, "states_at_the_fermi_level_per_eV_per_atom_of_its_element": {"La 5d": 0.98, "La 4f": 0.1, "Ag 4d": 0.056, "Al 3p": 0.39}}, "ground_state": {"method": "r²SCAN", "program": "our DFT code", "energy_above_hull_meV_per_atom": 49, "magnetic_order": "none"}, "notes_on_the_results": {"notes": ["Within 1.5 eV of the Fermi level the density of states, per eV and atom and averaged over about 0.1 eV, is highest (2.17) at the upper end of that range. Within 1.5 eV of the Fermi level it is lowest (0.28) at the lower end of that range.", "The remaining notes are on the crystal's structure and ground state.", "The crystal lies 49 meV per atom above another structure of this formula, one from the Materials Project in space group Cmmm."]}, "run_times": {"this_property": ["Our DFT code, r²SCAN single point with density of states (12 atoms, 252 k-points, 1,200-point k-mesh for the density of states): 20 s on 16 vCPUs (AMD EPYC)."]}}